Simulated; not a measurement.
{"formula": "FeRu", "space_group": "P4/mmm", "property": "orbital make-up of the electronic states", "method": {"name": "r²SCAN, with Löwdin's projections of the states", "program": "our DFT code", "known_error": "In our tests on 61 crystals, our DFT code and VASP agreed within 0.05 eV on a centre and 1 point on a share nine times in ten, but another choice of orbitals often changes a share by 10 to 60% of itself, and typically moves a centre by 0.1 eV, or by 0.3 for an early metal's d and 0.7 for a metal's p."}, "notes": ["Our DFT code projects the states on free atoms' orbitals, made orthogonal by Löwdin's method, and our own script averages over energy, so counts and shares are approximate.", "A shell's centre is the mean energy of the middle 80% of its filled states, over all its element's atoms, and its marks are the means around their 10% and 90% points. Its count includes its share of the bonds, so a formally empty shell has one too.", "Energies are from the Fermi level, and states are counted down to −12 eV. A shell may have gaps between its marks, so its centre is a mean and needn't be a level. Weight in a distant band can pull a mark far out, and the centre too.", "Densities of states are of both spins, and are converged to about 5%, except beside narrow peaks and in dips. Those at the Fermi level are averaged over about 0.1 eV, so beside a steep edge they take in its tail.", "The rest of the states lies in shells that aren't named, such as most elements' outer s, or in no orbital, as between the atoms. Most metals' empty p shells aren't projected on, so their neighbours' counts and shares take in part of that weight.", "The remaining notes are on the crystal's structure and ground state.", "r²SCAN puts the magnetic metals Cr, Fe and Co too low in energy beside many of their compounds, so one that has been made can seem unstable, most of all where that element is among its competing phases.", "r²SCAN can give a metal moments that are too large, or that the real one lacks, and can choose the wrong order."], "caution": "The crystal's structure or ground state is in some doubt; see the notes after the results.", "structure": {"cell": {"a": 2.99, "c": 2.918}, "sites": [["Fe", "1a", 0, 0, 0], ["Ru", "1d", 0.5, 0.5, 0.5]], "relaxed_in": "r²SCAN", "starting_structure": "a calculated one from the Open Quantum Materials Database"}, "values": {"filled_shells": {"Fe 3d": {"electrons_per_atom": 6.4, "centre_eV": -3.52, "lower_mark_eV": -5.3, "upper_mark_eV": -1.2}, "Ru 4d": {"electrons_per_atom": 7.5, "centre_eV": -2.73, "lower_mark_eV": -5.2, "upper_mark_eV": -0.7}}, "states_at_the_fermi_level_per_eV_per_atom": 0.72, "mean_states_per_eV_per_atom_in_ranges_from_the_fermi_level": {"−1.5 to 0 eV": 1.03, "−0.3 to 0 eV": 0.81, "0 to 0.3 eV": 0.6, "0 to 1.5 eV": 0.98}, "shares_at_the_fermi_level_percent": {"Ru 4d": 65, "Fe 3d": 25, "the rest": 10}, "states_at_the_fermi_level_per_eV_per_atom_of_its_element": {"Fe 3d": 0.36, "Ru 4d": 0.93}}, "ground_state": {"method": "r²SCAN", "program": "our DFT code", "energy_above_hull_meV_per_atom": 48, "magnetic_order": "antiferromagnetic"}, "notes_on_the_results": {"notes": ["Within 1.5 eV of the Fermi level the density of states, per eV and atom and averaged over about 0.1 eV, is highest (1.81) at the upper end of that range. Within 1.5 eV of the Fermi level it is lowest (0.56) at +0.20 eV.", "The remaining notes are on the crystal's structure and ground state.", "The crystal's relaxation moved far from the starting structure.", "The crystal's structure is within 0.1 Å of space group Pm-3m.", "The crystal's relaxation began in space group Pmma with 4 atoms in the primitive cell, and ended within 0.03 Å of the higher symmetry of space group P4/mmm.", "A non-collinear magnetic order, of which none was calculated, is likely to be lower.", "The ground state leaves out spin–orbit coupling, which is strong on Ru, and can change or remove the moments, and with them the order and any gap."]}, "run_times": {"this_property": ["Our DFT code, r²SCAN single point with density of states (16 atoms, 243 k-points, 1,536-point k-mesh for the density of states, spin-polarised): 83 s on 16 vCPUs (Intel Xeon)."]}}